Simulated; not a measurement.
{"formula": "NiRuP", "space_group": "P4/nmm", "property": "orbital make-up of the electronic states", "method": {"name": "r²SCAN, with Löwdin's projections of the states", "program": "our DFT code", "known_error": "In our tests on 61 crystals, our DFT code and VASP agreed within 0.05 eV on a centre and 1 point on a share nine times in ten, but another choice of orbitals often changes a share by 10 to 60% of itself, and typically moves a centre by 0.1 eV, or by 0.3 for an early metal's d and 0.7 for a metal's p."}, "notes": ["Our DFT code projects the states on free atoms' orbitals, made orthogonal by Löwdin's method, and our own script averages over energy, so counts and shares are approximate.", "A shell's centre is the mean energy of the middle 80% of its filled states, over all its element's atoms, and its marks are the means around their 10% and 90% points. Its count includes its share of the bonds, so a formally empty shell has one too.", "Energies are from the Fermi level, and states are counted down to −12 eV, or −17 for P 3p. A shell may have gaps between its marks, so its centre is a mean and needn't be a level. Weight in a distant band can pull a mark far out, and the centre too.", "Densities of states are of both spins, and are converged to about 5%, except beside narrow peaks and in dips. Those at the Fermi level are averaged over about 0.1 eV, so beside a steep edge they take in its tail.", "The rest of the states lies in shells that aren't named, such as most elements' outer s, or in no orbital, as between the atoms. Most metals' empty p shells aren't projected on, so their neighbours' counts and shares take in part of that weight."], "values": {"filled_shells": {"Ni 3d": {"electrons_per_atom": 8.8, "centre_eV": -2.17, "lower_mark_eV": -4.2, "upper_mark_eV": -1.0}, "Ru 4d": {"electrons_per_atom": 7.3, "centre_eV": -2.98, "lower_mark_eV": -6.2, "upper_mark_eV": -0.8}, "P 3p": {"electrons_per_atom": 3.5, "centre_eV": -5.76, "lower_mark_eV": -7.2, "upper_mark_eV": -3.2}}, "states_at_the_fermi_level_per_eV_per_atom": 0.41, "mean_states_per_eV_per_atom_in_ranges_from_the_fermi_level": {"−1.5 to 0 eV": 1.02, "−0.3 to 0 eV": 0.52, "0 to 0.3 eV": 0.36, "0 to 1.5 eV": 0.4}, "shares_at_the_fermi_level_percent": {"Ru 4d": 49, "Ni 3d": 31, "P 3p": 9, "the rest": 11}, "states_at_the_fermi_level_per_eV_per_atom_of_its_element": {"Ni 3d": 0.38, "Ru 4d": 0.61, "P 3p": 0.11}}, "structure": {"origin_choice": 2, "cell": {"a": 7.59, "c": 5.329}, "sites": [["Ni", "8i", 0.25, 0.0119, 0.2413], ["Ru", "8i", 0.25, 0.5133, 0.7399], ["P", "2a", 0.75, 0.25, 0], ["P", "2c", 0.25, 0.25, 0.9741], ["P", "4e", 0, 0, 0.5]], "relaxed_in": "r²SCAN", "starting_structure": "a calculated one from the Open Quantum Materials Database"}, "ground_state": {"method": "r²SCAN", "program": "our DFT code", "energy_above_hull_meV_per_atom": 8, "magnetic_order": "none"}, "notes_on_the_results": {"notes": ["Within 1.5 eV of the Fermi level the density of states, per eV and atom and averaged over about 0.1 eV, is highest (1.73) at the lower end of that range. Within 1.5 eV of the Fermi level it is lowest (0.22) at +0.55 eV.", "The remaining notes are on the crystal's structure and ground state.", "The crystal lies 8 meV per atom above another structure of this formula, one from Alexandria in space group F-43m."]}, "run_times": {"this_property": ["Our DFT code, r²SCAN single point with density of states (24 atoms, 175 k-points, 1,053-point k-mesh for the density of states): 53 s on 16 vCPUs (Intel Xeon)."]}}